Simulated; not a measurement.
{"material": "amorphous La₀.₆B₀.₄O₁.₅ on monolayer WS₂", "family": "amorphous insulators on monolayer channels", "design": {"channel": "WS2", "host": "La", "guest": "B", "share": 0.4, "nitrogen": 0}, "what": "one periodic stack of amorphous La₀.₆B₀.₄O₁.₅ and monolayer WS₂, with two interfaces", "formula": "La28W12B18H8O73S24", "method": "A stack is periodic, with one perfect trigonal prismatic sheet of 12 formula units between the two faces of a film of the insulator. The film was melted and quenched alone by the learned potential PET-MAD, with every mass set to 25 u, and four hydrogens on each face, which extra anions balance (two H₂O in an oxide). Restraints kept it within 21 Å, the anions apart, and each hydrogen on an anion near its face. That potential, with D3's dispersion, laid the sheet on the film and set the stack's height. Then r²SCAN+rVV10 relaxed its atoms for up to about eight steps at Γ, and r²SCAN at one other k-point lined up the sheet and the film's middle by the potentials at their atoms. The insulator's edges are medians over 6 cells of the glass alone, which PET-MAD quenched and r²SCAN relaxed. They are from PBE0 with 1/ε∞ of exact exchange, in one snapshot of PET-MAD's zero-point and 300 K vibrations. The sheet is cut from the 2H crystal, as r²SCAN+rVV10 relaxes that. Its edges are the free sheet's in HSE06, each moved as spin–orbit coupling moves r²SCAN's. The code is our DFT code, but for the crystal, the spin–orbit shifts and the glass's ε∞, which are VASP's.", "check_against_measurements": {"summary": "This method failed its check, against 20 barriers for holes by photoemission on MoS₂ and WS₂ of one or more layers. A change of insulator was 1.31 eV off (root mean square), where 0.5 was allowed and predicting no change gives 1.28. The values were 1.0 eV off, and the worst, one each of TiO₂ and ZnO, 2.5 eV. Three changes of channel on silica were 0.95 eV off, against 0.57. Six conduction edges by internal photoemission were from 0.4 eV too low to 1.4 eV too high. These figures are from before hydrogen was tethered to the anions in the melt. The channel's gap, which the barrier for electrons subtracts, is unchecked, as are the density, the permittivity and the bonds.", "properties": {}}, "caveats": ["The barriers rest on the dipoles of the film's faces, which the potential and the assumed amount of hydrogen set, and the standard errors leave that out. The potential feels no long-range field, and nothing keeps a film unpolarised. So a stack's barriers are for the film's middle, between faces whose own can differ by 2 eV. An insulator that is grown on a sheet may meet it quite differently, and its screening of the sheet's gap isn't included.", "A stack has a gap if r²SCAN gives it over 0.3 eV at its one k-point. The others are averaged in, and the mean is unsound if they are the majority.", "By our own rule, a cell is partly crystallised if its cations' strongest Bragg peak is over half a perfect crystal's. Glassy ones have 0.15 to 0.4 of it, and some lie between.", "The hybrid's gaps of these glasses can miss those of real films by about 2 eV either way. Silica's is 9.9 eV against a measured 8.9 (Afanas'ev and Stesmans, 2000).", "The quick quench leaves defects in some films, such as molecules of water, or silicon with under four anions."], "this_stack": {"electron_barrier_ev": 3.587, "hole_barrier_ev": 0.729, "r2scan_gap_at_one_k_point_ev": 1.904}, "mean_of_all_stacks": {"electron_barrier_ev": 3.421, "hole_barrier_ev": 0.895, "percent_with_a_gap": 100.0}, "partly_crystallised": false, "strongest_bragg_peak_of_the_cations": 0.217, "closest_pair_across_without_hydrogen": {"atoms": "S–O", "angstrom": 2.94}, "hydrogens_on_no_anion": 0, "oxygens_with_two_or_more_hydrogens": 1, "quench_ps": 15.6, "structure_from_learned_potential": {"lattice_angstrom": [[10.97, 0.0, 0.0], [-5.485, 9.5, 0.0], [0.0, 0.0, 24.782]], "sites_fractional": [["W", 0.1529, 0.6805, 0.0699], ["S", 0.8185, 0.3452, 0.0076], ["S", 0.8193, 0.3445, 0.1339], ["W", 0.32, 0.0116, 0.0705], ["S", 0.985, 0.679, 0.0078], ["S", 0.9872, 0.6784, 0.1343], ["W", 0.1528, 0.1792, 0.0705], ["S", 0.8198, 0.8456, 0.0091], ["S", 0.8209, 0.8467, 0.1359], ["W", 0.3198, 0.5131, 0.0703], ["S", 0.9855, 0.1769, 0.0077], ["S", 0.9894, 0.1817, 0.1341], ["W", 0.4869, 0.8472, 0.0717], ["S", 0.1536, 0.5127, 0.0069], ["S", 0.1498, 0.5123, 0.131], ["W", 0.4862, 0.3459, 0.0704], ["S", 0.1515, 0.0095, 0.009], ["S", 0.1549, 0.014, 0.1338], ["W", 0.655, 0.6796, 0.0722], ["S", 0.3203, 0.3472, 0.0074], ["S", 0.3192, 0.3468, 0.1329], ["W", 0.8208, 0.0128, 0.0721], ["S", 0.4894, 0.6813, 0.0097], ["S", 0.4867, 0.6799, 0.134], ["W", 0.6526, 0.179, 0.0708], ["S", 0.3215, 0.8463, 0.0073], ["S", 0.3187, 0.8455, 0.1338], ["W", 0.8198, 0.5121, 0.0712], ["S", 0.4859, 0.1791, 0.0069], ["S", 0.4845, 0.1789, 0.1324], ["W", 0.9855, 0.8444, 0.0719], ["S", 0.6535, 0.5136, 0.0081], ["S", 0.6517, 0.5101, 0.1346], ["W", 0.985, 0.3439, 0.0699], ["S", 0.6542, 0.0123, 0.0087], ["S", 0.6538, 0.0147, 0.1349], ["O", 0.8384, 0.1982, 0.3803], ["O", 0.3311, 0.2432, 0.2512], ["O", 0.9633, 0.7314, 0.3375], ["O", 0.5552, 0.1895, 0.245], ["O", 0.7508, 0.924, 0.4912], ["B", 0.0361, 0.5717, 0.6674], ["B", 0.8718, 0.3124, 0.6689], ["La", 0.3717, 0.3832, 0.8637], ["La", 0.5191, 0.742, 0.6691], ["B", 0.7847, 0.6598, 0.8576], ["La", 0.3765, 0.9923, 0.4883], ["O", 0.3594, 0.8324, 0.6321], ["La", 0.4592, 0.7128, 0.2903], ["O", 0.7, 0.7973, 0.7314], ["La", 0.2245, 0.9027, 0.3482], ["O", 0.7845, 0.6847, 0.5086], ["O", 0.088, 0.3151, 0.3686], ["La", 0.3371, 0.283, 0.56], ["O", 0.927, 0.234, 0.688], ["O", 0.1956, 0.3883, 0.5043], ["O", 0.6066, 0.3707, 0.7117], ["La", 0.5747, 0.6915, 0.5205], ["O", 0.435, 0.6419, 0.8864], ["O", 0.3983, 0.2023, 0.4524], ["O", 0.8888, 0.9233, 0.6068], ["O", 0.7523, 0.3676, 0.3191], ["O", 0.8306, 0.8, 0.859], ["B", 0.8674, 0.6976, 0.3807], ["La", 0.6579, 0.4059, 0.4737], ["O", 0.8444, 0.5179, 0.5392], ["La", 0.5147, 0.0916, 0.625], ["O", 0.8157, 0.7863, 0.3908], ["La", 0.9757, 0.9256, 0.4701], ["O", 0.3926, 0.7235, 0.7603], ["La", 0.6885, 0.4696, 0.6286], ["O", 0.083, 0.9496, 0.7445], ["O", 0.9327, 0.4493, 0.6939], ["O", 0.3719, 0.4898, 0.3281], ["La", 0.3249, 0.4351, 0.4174], ["O", 0.1035, 0.8193, 0.8395], ["B", 0.4544, 0.0518, 0.251], ["O", 0.9521, 0.0677, 0.3943], ["O", 0.5614, 0.0174, 0.5478], ["O", 0.9665, 0.2903, 0.5389], ["La", 0.7437, 0.1615, 0.279], ["O", 0.9883, 0.3991, 0.2649], ["La", 0.6159, 0.7812, 0.818], ["B", 0.7568, 0.1045, 0.8056], ["O", 0.4393, 0.4156, 0.6358], ["O", 0.1776, 0.2512, 0.7983], ["O", 0.436, 0.5388, 0.7819], ["La", 0.9735, 0.5056, 0.3541], ["O", 0.1375, 0.0442, 0.2925], ["B", 0.1788, 0.033, 0.7055], ["O", 0.1576, 0.1266, 0.6769], ["O", 0.4892, 0.9524, 0.2625], ["O", 0.878, 0.6062, 0.8518], ["O", 0.2114, 0.6847, 0.3102], ["O", 0.8867, 0.3815, 0.4429], ["O", 0.8698, 0.0765, 0.7973], ["O", 0.2966, 0.019, 0.6967], ["O", 0.6241, 0.9988, 0.8119], ["La", 0.1599, 0.3139, 0.2731], ["La", 0.88, 0.9049, 0.3018], ["La", 0.071, 0.5348, 0.5172], ["O", 0.9268, 0.1187, 0.2693], ["O", 0.1854, 0.4853, 0.8631], ["La", 0.2418, 0.8254, 0.7624], ["O", 0.4587, 0.6922, 0.4325], ["B", 0.3509, 0.5814, 0.7573], ["La", 0.0494, 0.0142, 0.8339], ["O", 0.7663, 0.2731, 0.6333], ["B", 0.7937, 0.253, 0.4249], ["O", 0.2716, 0.7695, 0.5421], ["O", 0.4828, 0.4676, 0.4946], ["O", 0.4025, 0.6733, 0.5819], ["La", 0.0402, 0.3513, 0.7764], ["O", 0.6603, 0.169, 0.4418], ["O", 0.4106, 0.1438, 0.3575], ["B", 0.3476, 0.7188, 0.4222], ["O", 0.8384, 0.5827, 0.4103], ["B", 0.0735, 0.2704, 0.5205], ["O", 0.4554, 0.2816, 0.8091], ["B", 0.4364, 0.2331, 0.3989], ["B", 0.8835, 0.6543, 0.5262], ["B", 0.9701, 0.1939, 0.3814], ["O", 0.0678, 0.5987, 0.8107], ["La", 0.6836, 0.3835, 0.7956], ["B", 0.3463, 0.7591, 0.5845], ["B", 0.0195, 0.6769, 0.8359], ["O", 0.2482, 0.4922, 0.7233], ["O", 0.5585, 0.2984, 0.5637], ["O", 0.6684, 0.9728, 0.6513], ["La", 0.3669, 0.3281, 0.7216], ["O", 0.302, 0.5422, 0.232], ["O", 0.0988, 0.6935, 0.6969], ["O", 0.3005, 0.0464, 0.5696], ["O", 0.3105, 0.0118, 0.2522], ["O", 0.6716, 0.7006, 0.6098], ["O", 0.3935, 0.8562, 0.4068], ["O", 0.514, 0.3782, 0.3887], ["O", 0.7957, 0.2456, 0.8045], ["O", 0.0223, 0.7557, 0.5259], ["O", 0.6761, 0.9134, 0.3235], ["O", 0.885, 0.7135, 0.6329], ["O", 0.6474, 0.5587, 0.8524], ["O", 0.0659, 0.1422, 0.5227], ["B", 0.8167, 0.7809, 0.6151], ["La", 0.5609, 0.3851, 0.2949], ["La", 0.1337, 0.837, 0.6122], ["O", 0.659, 0.6589, 0.2657], ["O", 0.0634, 0.5749, 0.6143], ["B", 0.2597, 0.1045, 0.2635], ["La", 0.7894, 0.0692, 0.5676], ["O", 0.1654, 0.9228, 0.4326], ["O", 0.2109, 0.1548, 0.899], ["O", 0.2121, 0.6134, 0.4263], ["La", 0.6611, 0.9458, 0.4118], ["La", 0.8828, 0.0006, 0.6996], ["H", 0.2743, 0.5591, 0.1973], ["H", 0.9819, 0.4463, 0.2331], ["H", 0.1861, 0.6635, 0.2726], ["H", 0.6701, 0.655, 0.2271], ["H", 0.4516, 0.6725, 0.9236], ["H", 0.2144, 0.1127, 0.9328], ["H", 0.2853, 0.5625, 0.8758], ["H", 0.1409, 0.542, 0.8533]]}, "structure_after_r2scan": {"lattice_angstrom": [[10.97, 0.0, 0.0], [-5.485, 9.5, 0.0], [0.0, 0.0, 24.782]], "sites_fractional": [["W", 0.1113, 0.7195, 0.0676], ["S", 0.778, 0.3859, 0.0042], ["S", 0.7781, 0.385, 0.1314], ["W", 0.2774, 0.0523, 0.068], ["S", 0.9441, 0.7194, 0.0047], ["S", 0.9447, 0.7176, 0.1318], ["W", 0.1102, 0.2177, 0.068], ["S", 0.7782, 0.8852, 0.005], ["S", 0.7771, 0.8856, 0.1322], ["W", 0.2779, 0.5519, 0.0678], ["S", 0.9441, 0.218, 0.0044], ["S", 0.9444, 0.2196, 0.1313], ["W", 0.4452, 0.8872, 0.0679], ["S", 0.1116, 0.5527, 0.0042], ["S", 0.1104, 0.5524, 0.1304], ["W", 0.444, 0.3843, 0.0678], ["S", 0.1075, 0.0496, 0.0057], ["S", 0.1115, 0.0522, 0.1322], ["W", 0.6117, 0.7192, 0.0683], ["S", 0.2772, 0.3842, 0.0044], ["S", 0.2773, 0.3841, 0.1307], ["W", 0.778, 0.052, 0.0681], ["S", 0.4453, 0.7204, 0.0056], ["S", 0.4454, 0.7206, 0.1309], ["W", 0.6117, 0.2192, 0.0678], ["S", 0.278, 0.8862, 0.0043], ["S", 0.278, 0.8855, 0.1311], ["W", 0.7782, 0.5518, 0.068], ["S", 0.4451, 0.2188, 0.0044], ["S", 0.4449, 0.2185, 0.131], ["W", 0.9436, 0.8847, 0.0691], ["S", 0.6116, 0.5524, 0.0047], ["S", 0.6106, 0.5507, 0.1312], ["W", 0.9443, 0.3854, 0.0674], ["S", 0.6121, 0.0527, 0.0044], ["S", 0.6121, 0.0533, 0.1313], ["O", 0.8556, 0.203, 0.3808], ["O", 0.3393, 0.2442, 0.2473], ["O", 0.9807, 0.7363, 0.3375], ["O", 0.5679, 0.19, 0.2395], ["O", 0.7649, 0.9203, 0.4924], ["B", 0.0444, 0.556, 0.6693], ["B", 0.8845, 0.2957, 0.6694], ["La", 0.3855, 0.3544, 0.8604], ["La", 0.5227, 0.7178, 0.6693], ["B", 0.7949, 0.6283, 0.857], ["La", 0.3965, 0.9936, 0.4931], ["O", 0.3702, 0.8198, 0.6356], ["La", 0.4738, 0.7149, 0.2901], ["O", 0.7031, 0.7685, 0.7327], ["La", 0.2412, 0.9062, 0.3508], ["O", 0.7954, 0.6741, 0.5094], ["O", 0.1049, 0.3146, 0.3689], ["La", 0.3524, 0.2787, 0.5577], ["O", 0.9375, 0.2162, 0.6898], ["O", 0.2068, 0.3758, 0.5008], ["O", 0.6049, 0.3159, 0.703], ["La", 0.5895, 0.6899, 0.5212], ["O", 0.4461, 0.6039, 0.889], ["O", 0.4183, 0.1995, 0.4508], ["O", 0.8978, 0.9103, 0.6074], ["O", 0.7636, 0.3693, 0.3181], ["O", 0.8385, 0.7679, 0.8622], ["B", 0.8833, 0.6999, 0.3802], ["La", 0.674, 0.4062, 0.4728], ["O", 0.8614, 0.5122, 0.5399], ["La", 0.527, 0.0799, 0.6322], ["O", 0.8284, 0.786, 0.3906], ["La", 0.987, 0.9174, 0.4715], ["O", 0.3985, 0.6954, 0.7623], ["La", 0.7019, 0.4548, 0.6259], ["O", 0.0891, 0.9211, 0.7513], ["O", 0.9394, 0.4313, 0.6951], ["O", 0.3891, 0.4868, 0.3236], ["La", 0.3436, 0.4399, 0.4169], ["O", 0.1155, 0.7902, 0.8439], ["B", 0.4664, 0.0526, 0.2471], ["O", 0.9632, 0.0666, 0.3939], ["O", 0.5741, 0.0075, 0.5527], ["O", 0.9806, 0.2806, 0.5377], ["La", 0.7538, 0.1617, 0.2813], ["O", 0.0, 0.4017, 0.2646], ["La", 0.624, 0.7497, 0.819], ["B", 0.7629, 0.0755, 0.8096], ["O", 0.4514, 0.4044, 0.6363], ["O", 0.1849, 0.2239, 0.803], ["O", 0.443, 0.5097, 0.781], ["La", 0.9866, 0.5062, 0.3558], ["O", 0.1521, 0.048, 0.293], ["B", 0.1818, 0.0064, 0.7121], ["O", 0.1543, 0.0946, 0.6828], ["O", 0.5005, 0.9511, 0.2564], ["O", 0.8886, 0.5757, 0.8514], ["O", 0.2293, 0.6844, 0.3153], ["O", 0.9039, 0.3847, 0.4441], ["O", 0.8773, 0.0496, 0.8008], ["O", 0.3045, 0.0014, 0.7031], ["O", 0.6323, 0.9688, 0.8188], ["La", 0.1747, 0.32, 0.2737], ["La", 0.8958, 0.9103, 0.3038], ["La", 0.0875, 0.5282, 0.5193], ["O", 0.9386, 0.122, 0.2677], ["O", 0.186, 0.4496, 0.8719], ["La", 0.2525, 0.8022, 0.7652], ["O", 0.4771, 0.6947, 0.4297], ["B", 0.3573, 0.5537, 0.7578], ["La", 0.0562, 0.9854, 0.8378], ["O", 0.7842, 0.2565, 0.6312], ["B", 0.8113, 0.2549, 0.4267], ["O", 0.2833, 0.7679, 0.5451], ["O", 0.4951, 0.4667, 0.4936], ["O", 0.41, 0.6634, 0.581], ["La", 0.0489, 0.3249, 0.7791], ["O", 0.6792, 0.1689, 0.4442], ["O", 0.4281, 0.15, 0.3543], ["B", 0.3641, 0.722, 0.4236], ["O", 0.8557, 0.5853, 0.4099], ["B", 0.0864, 0.2594, 0.5192], ["O", 0.4707, 0.2585, 0.8035], ["B", 0.4536, 0.2345, 0.3977], ["B", 0.8977, 0.6482, 0.5275], ["B", 0.985, 0.1948, 0.3816], ["O", 0.083, 0.5711, 0.8134], ["La", 0.6968, 0.3577, 0.7879], ["B", 0.3579, 0.7527, 0.5864], ["B", 0.0318, 0.6479, 0.8381], ["O", 0.252, 0.4646, 0.7246], ["O", 0.5732, 0.2942, 0.5598], ["O", 0.676, 0.954, 0.6561], ["La", 0.3738, 0.298, 0.7184], ["O", 0.3016, 0.552, 0.2286], ["O", 0.1052, 0.6763, 0.6996], ["O", 0.3176, 0.0431, 0.5752], ["O", 0.3229, 0.0142, 0.2509], ["O", 0.6812, 0.6878, 0.6099], ["O", 0.4091, 0.8606, 0.4102], ["O", 0.5292, 0.3804, 0.3883], ["O", 0.7993, 0.2164, 0.8058], ["O", 0.0351, 0.7526, 0.5281], ["O", 0.6859, 0.9173, 0.3233], ["O", 0.8941, 0.7011, 0.635], ["O", 0.6581, 0.5276, 0.8494], ["O", 0.0812, 0.1325, 0.5237], ["B", 0.826, 0.768, 0.6161], ["La", 0.5709, 0.3859, 0.2949], ["La", 0.1453, 0.828, 0.6148], ["O", 0.6756, 0.6679, 0.2641], ["O", 0.0746, 0.5609, 0.6165], ["B", 0.2718, 0.1066, 0.2625], ["La", 0.804, 0.0632, 0.5711], ["O", 0.1814, 0.9262, 0.4339], ["O", 0.2441, 0.1189, 0.8991], ["O", 0.2298, 0.6151, 0.4296], ["La", 0.6788, 0.9478, 0.4134], ["La", 0.8843, 0.9771, 0.7021], ["H", 0.2441, 0.5694, 0.2041], ["H", 0.9831, 0.4553, 0.2379], ["H", 0.2021, 0.6571, 0.2781], ["H", 0.6875, 0.6626, 0.2257], ["H", 0.4635, 0.6465, 0.9242], ["H", 0.2807, 0.0719, 0.9209], ["H", 0.2865, 0.5237, 0.8821], ["H", 0.1461, 0.5084, 0.8593]]}, "definitions": "The barrier for holes is the channel's valence edge less the insulator's, and that for electrons is the insulator's conduction edge less the channel's. By our own rule, the glass's valence edge passes over one filled level for every 20 anions, which in oxides usually puts it 0.2 to 0.7 eV under the highest, and with nitrogen can put it further. Its conduction edge passes over up to as many empty levels that are spread over fewer than ten atoms.", "run_times": ["r²SCAN and HSE06 on the channel in our DFT code, 2 runs (3 to 12 atoms): 22 to 28 s each on 16 vCPUs (AMD EPYC, Intel Xeon).", "melt, quench and vibrations of the glass with PET-MAD, 6 runs (100 atoms): 2,052 to 2,520 s each on 4 vCPUs (AMD EPYC).", "r²SCAN relaxation of the glass in our DFT code, 6 runs (100 atoms): 241 to 827 s each on 16 vCPUs (AMD EPYC).", "levels of the glass in our DFT code, once with HSE06 and twice with dielectric-dependent PBE0, 6 runs (100 atoms): 228 to 467 s each on 16 vCPUs (AMD EPYC).", "melt and quench of the film with PET-MAD, 16 runs (127 atoms): 1,413 to 3,578 s each on 4 vCPUs (AMD EPYC).", "relaxation of the sheet on the film with PET-MAD and D3, 16 runs (163 atoms): 256 to 746 s each on 4 vCPUs (AMD EPYC, Intel Xeon).", "r²SCAN+rVV10 relaxation of the stack in our DFT code, 16 runs (163 atoms): 65 to 200 s each on 16 vCPUs (AMD EPYC)."]}